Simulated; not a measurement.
{"formula": "Rb3AuPb4", "space_group": "Pmmn", "property": "refractive index and optical absorption", "method": {"name": "r²SCAN by independent particles, moved to HSE06's gap, without excitons, local fields, phonons or spin–orbit coupling", "program": "dft", "known_error": "In our tests on 54 crystals with direct gaps over 1.2 eV, it missed the refractive index measured below the gap by 3% on average, while Abbe numbers were about a quarter too high, and absorption near the edge was often only half the measured."}, "notes": ["If p, d or f levels of Au and Pb form a band edge, spin–orbit coupling mixes them, which can brighten a weak or forbidden transition, though not one that parity forbids, and can shrink the spread between polarisations.", "Coordinates of k are in the reciprocal axes of the conventional cell.", "The remaining notes are on the crystal's structure and ground state.", "Without spin–orbit coupling, the gap in r²SCAN of a compound of Pb, Bi or Po can be far wider than the real one, as it is in PbTe and Bi₂Te₃."], "caution": "Some of these results are doubtful; see the notes after them.", "values": {"refractive_index_at_long_wavelengths": 3.68, "electronic_permittivity": 13.5, "refractive_index_at_589_nm": 3.67, "refractive_index_at_589_nm_by_polarisation": {"along a": 3.26, "along b": 3.91, "along c": 4.01}, "birefringence_at_long_wavelengths": 1.229, "birefringence_at_589_nm": 0.757, "abbe_number": null, "onset_of_direct_absorption_at_1_per_μm_eV": 0.95, "onset_above_band_gap_eV": 0.29, "onset_of_direct_absorption_at_10_per_μm_eV": 1.24, "direct_absorption_at_589_nm_per_μm": 44, "efficiency_of_an_ideal_solar_cell_0.5_μm_thick_by_direct_absorption_percent": 18.1}, "structure": {"origin_choice": 2, "cell": {"a": 7.182, "b": 13.408, "c": 6.896}, "sites": [["Rb", "2a", 0.25, 0.25, 0.0528], ["Rb", "4e", 0.25, 0.0001, 0.6753], ["Au", "2b", 0.25, 0.75, 0.8159], ["Pb", "4e", 0.25, 0.6292, 0.1674], ["Pb", "4f", 0.5213, 0.25, 0.5351]], "relaxed_in": "r²SCAN", "starting_structure": "a calculated one from the Materials Project"}, "ground_state": {"method": "r²SCAN", "program": "dft", "energy_above_hull_meV_per_atom": 0, "magnetic_order": "none"}, "notes_on_the_results": {"notes": ["Every transition is moved up by 0.10 eV, which makes the least direct gap 0.88 eV, as in HSE06. The band gap in HSE06 is 0.67 eV, and without phonons nothing is absorbed between the two.", "The transition across r²SCAN's least direct gap, at the zone-boundary point k = (0.5, 0.5, 0), is weak: its Kane energy 2|p|²/m is 0.15 eV, as a mean over polarisations (0.44 along a, 0.00 along b and 0.00 along c). Several states lie at each end, and the Kane energy is summed over those at one end. The first transition at that point whose mean Kane energy is 1 eV or more lies 0.39 eV higher.", "Some polarisation reaches 1 per μm at 0.92 eV, and at 1.13 eV all of them do, a spread of 0.21 eV. By axis, it is first reached at 0.92 eV along a, 1.13 eV along b and 0.96 eV along c.", "Up to 8 eV, the mean ε₂, smoothed, has peaks of 18 at 1.6 eV, 17 at 2.4 eV and 7.2 at 4.2 eV.", "Light of 589 nm lies above the direct gap, so the index there is the real part of a complex one, which we haven't tested and which can change fast with the wavelength. The mean index doesn't rise from 656 nm to 486, where it is 3.47 and 3.07, so it has no Abbe number.", "Sunlight (AM1.5G) offers 61.1 mA/cm² above the band gap of 0.67 eV, of which a film 500 nm thick on a mirror, with no reflection at its front, absorbs 50.7 by direct transitions. With only the radiative loss of a perfect absorber with that gap, a film's efficiency would be 18.1%.", "Spin–orbit coupling, which is left out, narrows the least direct gap by 0.05 eV, and may move the onsets by as much.", "The onsets share the error of HSE06's gap. In our tests on 27 semiconductors to which it gave under 1 eV, HSE06 missed the measured gap by 0.2 eV on average.", "The remaining notes are on the crystal's structure and ground state.", "The crystal's relaxation moved far from the starting structure."]}, "run_times": {"this_property": ["HSE06 single point with band energies (16 atoms, 24 k-points, bands at 4 k-points): 38 s on 32 vCPUs (AMD EPYC).", "r²SCAN single point with independent-particle optics, 2 runs (16 atoms, 48 k-points): 59 s (1 k-point for the optics, 29 empty bands) and 18 min (110 empty bands) on 4 vCPUs (AMD EPYC).", "Together these used 94 vCPU-minutes."]}}